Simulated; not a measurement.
{"material": "amorphous SiO₂/largely crystalline HfO₂ with an oxide layer of 50% La and 50% Nb", "family": "dipole layers between amorphous silica and largely crystalline hafnia", "design": {"dopant": "La", "codopant": "Nb", "share": 50}, "added_cations_1e14_per_cm2": {"La": 3.63, "Nb": 3.63}, "method": "Learned potentials made this structure. NEP89 quenched the two films, and PET-MAD relaxed them, and then, with every mass set to 25 u, melted the middle of the stack at 5000 K, held it at 3200 K for 4.5 ps, cooled it to 1400 K in 9 ps and then to 100 K, and relaxed it. r²SCAN at 500 eV (PAW, Γ point, dipole correction) then relaxed it for up to 12 steps, towards 0.12 eV/Å. Atoms tagged 0 stayed where the potentials put them, and those tagged 2 moved as one body. The undoped stacks' and crystalline oxides' values were calculated beforehand in the DFT code, with the same PAW files. A threshold shift is the vacuum step of a blank, which is the same stack with a layer of HfO₂, less this stack's.", "check_against_measurements": "This method missed its check: for six elements, differences between mean shifts were 0.32 V off, where 0.25 was allowed and predicting no change gives 0.44. That supports a large change's direction, and not its size. The other quantities are unchecked. No measured shift was compared for Nb.", "limits": "There is no silicon channel, gate metal or fixed charge, and the layer was put at the interface by hand. The potentials have no explicit long-range electrostatics. PET-MAD's energies favour large dipoles more than r²SCAN's do, so it probably exaggerates differences between layers. The slab's free faces can set its gap. The melt's height is fixed by an assumed volume for each oxide, which the added thickness mostly repeats.", "note": "This is one small glass. Its step scatters from glass to glass by 0.6 to 1.2 V, depending on the layer, so only the mean of many is a prediction. A state's shares are as the DFT code divides it among the atoms, and another division would give other shares.", "zero_of_the_shifts": "The blank only adds HfO₂ to HfO₂, which should shift nothing, yet its vacuum step lies 0.26 ± 0.05 V from that of the stack with no layer, for an unknown cause. So the zero of these shifts is unsure by about that much, and those from the blank were mostly more negative than the measured ones.", "threshold_shift_of_all_cells_V": {"mean": -0.347, "standard_error": 0.067, "cells": 127, "mean_from_the_stack_with_no_layer": -0.077}, "r2SCAN": {"vacuum_step_hafnia_less_silica_eV": -0.836, "slab_gap_eV": 3.144, "highest_filled_state_shares": {"O": 0.95, "Si": 0.0, "Hf": 0.05, "Nb": 0.0, "La": 0.0}, "lowest_empty_state_shares": {"O": 0.32, "Si": 0.0, "Hf": 0.04, "Nb": 0.61, "La": 0.02}, "threshold_shift_V": -0.841, "largest_force_left_eV_per_angstrom": 0.813, "dopants": {"La": {"effective_coordination_number": 5.03, "oxygen_bond_angstrom": 2.402, "share_of_its_oxygens_on_Si": 0.33, "share_of_its_oxygens_on_Hf": 0.48}, "Nb": {"effective_coordination_number": 4.49, "oxygen_bond_angstrom": 1.917, "share_of_its_oxygens_on_Si": 0.16, "share_of_its_oxygens_on_Hf": 0.63}}, "Si_O_Si_bridges": 42, "oxygens_on_one_Si": 12, "O_O_bonds": 0}, "structure_from_the_learned_potentials": {"cell_angstrom": [10.5, 10.5, 30.0], "elements": "O O O O Si O O Si Si Si O O Si O O O O Si Si O O O O O Si Si O Si O O O O O Si Si Si O Si Si Si Si O O O O O O Si O O O O O O O O O O Si Si Si O O Si O O Si O O O Si O O O Hf O O Hf O O O Hf O O Hf O Hf Hf O O O O Hf Hf Hf O O O Hf Hf O O O O O O O Hf Hf Hf Hf O O Hf Hf O O O O Hf O O Hf Hf O Hf O Hf O O O Hf O O O O O O Hf O O O O O Nb O Nb La O O La O O O O Nb O La O O Nb O O O O O La O", "tags": "010010111110011101101110100110101000000001110010011010100001000001101110212112121222212221121112211222222211111112221111121121121212121222221211111111111111111111111111", "positions_angstrom": [[6.782, 2.084, 7.604], [9.835, 8.672, 10.605], [2.41, 1.189, 8.402], [6.141, 0.869, 5.365], [1.816, 6.946, 12.969], [6.708, 7.78, 6.633], [7.552, 8.592, 13.178], [9.24, 2.451, 11.276], [9.988, 4.954, 9.824], [6.501, 8.516, 11.981], [0.734, 5.704, 13.012], [4.824, 8.987, 5.486], [7.979, 6.825, 7.051], [5.163, 2.082, 12.249], [4.843, 6.028, 10.127], [0.869, 4.754, 10.634], [10.348, 5.186, 8.286], [2.453, 0.247, 9.782], [8.696, 7.677, 9.989], [9.706, 1.882, 8.007], [1.247, 0.157, 10.875], [2.731, 6.955, 17.137], [9.075, 6.161, 10.452], [5.014, 4.557, 7.802], [2.177, 5.397, 19.844], [10.426, 5.354, 6.671], [1.465, 5.712, 6.219], [0.978, 4.285, 12.196], [2.375, 9.225, 9.241], [2.702, 5.34, 8.497], [2.404, 3.738, 12.692], [10.083, 3.88, 6.114], [10.424, 3.03, 12.256], [9.359, 0.531, 8.841], [7.016, 2.098, 5.992], [4.957, 0.007, 6.093], [5.346, 5.989, 5.543], [6.513, 0.741, 8.461], [1.21, 9.049, 8.125], [5.143, 7.518, 6.153], [9.977, 2.309, 6.46], [7.264, 8.153, 10.59], [10.055, 10.322, 12.743], [0.35, 2.031, 18.803], [9.336, 6.486, 6.176], [7.905, 10.429, 8.48], [3.755, 0.531, 10.629], [2.366, 6.455, 7.37], [0.948, 1.643, 6.126], [5.756, 9.965, 11.93], [6.14, 1.22, 9.972], [7.331, 5.355, 7.24], [1.195, 8.324, 12.38], [8.602, 1.874, 5.652], [4.261, 3.576, 9.99], [1.222, 7.476, 7.915], [6.362, 3.542, 5.591], [3.753, 7.246, 7.016], [2.174, 0.802, 6.806], [4.545, 6.132, 11.766], [5.979, 4.816, 6.521], [10.334, 9.829, 8.4], [5.356, 10.391, 7.69], [4.13, 4.898, 9.118], [1.809, 9.721, 6.777], [2.996, 6.487, 11.973], [5.182, 0.799, 11.253], [3.577, 0.885, 5.985], [9.409, 1.085, 10.364], [5.05, 4.786, 12.514], [0.352, 9.501, 11.622], [8.545, 7.534, 8.371], [7.574, 5.645, 22.809], [7.46, 6.148, 15.951], [2.322, 6.764, 23.106], [3.522, 4.761, 19.156], [6.448, 3.3, 16.968], [9.324, 1.512, 23.107], [9.354, 6.93, 21.017], [7.571, 8.171, 22.617], [6.018, 7.032, 20.986], [4.072, 4.18, 24.206], [4.064, 2.924, 22.622], [5.822, 8.137, 24.568], [2.321, 1.515, 23.107], [7.051, 4.548, 19.499], [5.824, 6.763, 23.1], [4.071, 9.43, 24.204], [2.324, 5.33, 24.635], [10.362, 7.282, 18.654], [1.964, 6.878, 20.474], [0.569, 8.171, 22.619], [9.457, 0.431, 19.208], [8.708, 9.867, 14.084], [3.874, 3.152, 20.495], [5.825, 5.329, 24.629], [0.57, 2.921, 22.624], [3.709, 10.26, 19.28], [0.255, 3.559, 17.066], [5.823, 1.513, 23.105], [9.323, 2.885, 24.577], [2.32, 8.137, 24.575], [5.822, 0.077, 24.632], [2.323, 0.079, 24.633], [4.072, 0.398, 22.813], [7.572, 2.921, 22.621], [9.413, 2.338, 16.276], [7.606, 2.987, 20.494], [4.179, 3.58, 16.938], [0.515, 3.108, 20.568], [2.302, 0.882, 18.477], [2.249, 2.871, 17.144], [7.406, 0.482, 15.03], [0.572, 9.426, 24.204], [7.573, 9.425, 24.202], [9.323, 0.076, 24.634], [4.982, 8.072, 15.639], [2.187, 4.354, 21.127], [4.212, 2.215, 18.669], [7.634, 1.536, 16.735], [9.323, 4.184, 20.714], [7.573, 0.396, 22.815], [9.135, 5.741, 19.392], [5.507, 0.421, 19.229], [9.321, 8.134, 24.572], [0.337, 8.249, 20.33], [5.699, 2.13, 20.846], [7.574, 4.179, 24.202], [6.052, 9.954, 21.053], [9.321, 5.328, 24.631], [0.569, 5.105, 15.982], [0.573, 4.178, 24.208], [3.108, 1.344, 13.657], [5.821, 2.888, 24.573], [2.34, 1.859, 20.726], [0.573, 0.394, 22.814], [0.574, 5.643, 22.815], [2.321, 2.888, 24.579], [9.324, 6.762, 23.102], [4.064, 8.173, 22.619], [9.394, 1.68, 20.96], [4.071, 5.647, 22.814], [6.459, 9.092, 18.821], [5.806, 0.427, 17.165], [7.054, 5.134, 17.37], [8.964, 9.324, 20.309], [3.855, 6.567, 15.82], [7.236, 8.478, 16.764], [5.4, 7.398, 12.3], [4.621, 2.407, 15.329], [4.175, 10.497, 15.464], [7.854, 2.393, 12.031], [3.631, 4.695, 15.175], [2.43, 0.006, 16.761], [9.033, 3.654, 10.112], [7.013, 8.484, 20.559], [7.629, 6.781, 18.479], [6.399, 3.722, 10.863], [0.834, 9.998, 19.347], [9.334, 8.618, 15.396], [3.886, 2.938, 13.588], [8.696, 10.388, 17.474], [8.98, 4.549, 17.722], [7.622, 1.614, 18.989], [2.394, 7.232, 14.472], [5.076, 5.514, 17.108], [0.502, 7.236, 16.318], [0.807, 4.772, 19.092]]}, "structure_after_r2SCAN": {"cell_angstrom": [10.5, 10.5, 30.0], "elements": "O O O O Si O O Si Si Si O O Si O O O O Si Si O O O O O Si Si O Si O O O O O Si Si Si O Si Si Si Si O O O O O O Si O O O O O O O O O O Si Si Si O O Si O O Si O O O Si O O O Hf O O Hf O O O Hf O O Hf O Hf Hf O O O O Hf Hf Hf O O O Hf Hf O O O O O O O Hf Hf Hf Hf O O Hf Hf O O O O Hf O O Hf Hf O Hf O Hf O O O Hf O O O O O O Hf O O O O O Nb O Nb La O O La O O O O Nb O La O O Nb O O O O O La O", "tags": "010010111110011101101110100110101000000001110010011010100001000001101110212112121222212221121112211222222211111112221111121121121212121222221211111111111111111111111111", "positions_angstrom": [[6.782, 2.084, 7.604], [9.853, 8.642, 10.588], [2.41, 1.189, 8.402], [6.141, 0.869, 5.365], [1.794, 6.797, 12.791], [6.708, 7.78, 6.633], [7.704, 8.444, 13.07], [9.121, 2.414, 11.249], [9.946, 4.889, 9.795], [6.59, 8.582, 11.945], [0.68, 5.582, 12.855], [4.824, 8.987, 5.486], [7.979, 6.825, 7.051], [5.008, 2.022, 12.26], [4.866, 6.099, 10.019], [0.836, 4.57, 10.544], [10.348, 5.186, 8.286], [2.464, 0.223, 9.788], [8.709, 7.65, 9.984], [9.706, 1.882, 8.007], [1.246, 0.113, 10.882], [2.399, 6.051, 16.876], [9.102, 6.131, 10.441], [5.014, 4.557, 7.802], [1.905, 4.625, 19.444], [10.426, 5.354, 6.671], [1.465, 5.712, 6.219], [0.92, 4.12, 12.104], [2.378, 9.212, 9.23], [2.702, 5.34, 8.497], [2.321, 3.497, 12.538], [10.083, 3.88, 6.114], [10.298, 2.956, 12.242], [9.359, 0.531, 8.841], [7.016, 2.098, 5.992], [4.957, 0.007, 6.093], [5.346, 5.989, 5.543], [6.513, 0.741, 8.461], [1.21, 9.049, 8.125], [5.143, 7.518, 6.153], [9.977, 2.309, 6.46], [7.258, 8.103, 10.536], [10.054, 10.164, 12.821], [0.013, 1.244, 18.332], [9.336, 6.486, 6.176], [7.905, 10.429, 8.48], [3.814, 0.392, 10.605], [2.366, 6.455, 7.37], [0.948, 1.643, 6.126], [6.007, 10.097, 11.9], [6.111, 1.288, 9.929], [7.331, 5.355, 7.24], [1.245, 8.243, 12.325], [8.602, 1.874, 5.652], [4.246, 3.625, 10.05], [1.222, 7.476, 7.915], [6.362, 3.542, 5.591], [3.753, 7.246, 7.016], [2.174, 0.802, 6.806], [4.589, 6.337, 11.64], [5.979, 4.816, 6.521], [10.334, 9.829, 8.4], [5.356, 10.391, 7.69], [4.13, 4.898, 9.118], [1.809, 9.721, 6.777], [2.998, 6.395, 11.81], [5.229, 0.793, 11.211], [3.577, 0.885, 5.985], [9.381, 1.053, 10.374], [5.3, 5.179, 12.466], [0.355, 9.443, 11.637], [8.545, 7.534, 8.371], [7.278, 4.859, 22.375], [7.393, 5.384, 15.595], [2.026, 5.978, 22.672], [3.253, 3.974, 18.752], [6.133, 2.602, 16.614], [9.028, 0.726, 22.673], [9.079, 6.134, 20.564], [7.276, 7.385, 22.183], [5.738, 6.19, 20.546], [3.776, 3.394, 23.772], [3.768, 2.137, 22.188], [5.527, 7.35, 24.134], [2.026, 0.729, 22.673], [6.851, 3.756, 19.044], [5.528, 5.976, 22.666], [3.776, 8.643, 23.769], [2.029, 4.544, 24.201], [10.145, 6.456, 18.205], [1.704, 6.093, 20.109], [0.273, 7.384, 22.185], [9.158, -0.364, 18.795], [8.837, 9.642, 14.29], [3.585, 2.356, 20.115], [5.53, 4.542, 24.195], [0.274, 2.135, 22.19], [3.393, 9.452, 18.9], [-0.109, 2.575, 16.463], [5.528, 0.727, 22.671], [9.027, 2.099, 24.143], [2.024, 7.351, 24.141], [5.526, -0.709, 24.198], [2.028, -0.707, 24.199], [3.776, -0.388, 22.379], [7.276, 2.134, 22.187], [9.131, 1.225, 15.608], [7.339, 2.196, 20.086], [3.844, 2.885, 16.738], [0.235, 2.324, 20.126], [2.011, 0.089, 18.078], [1.93, 2.157, 16.789], [6.964, -0.301, 14.811], [0.276, 8.64, 23.77], [7.277, 8.639, 23.768], [9.028, -0.711, 24.2], [4.776, 7.403, 15.514], [1.915, 3.561, 20.711], [3.919, 1.428, 18.308], [7.177, 0.807, 16.42], [9.054, 3.391, 20.318], [7.277, -0.39, 22.381], [8.95, 4.91, 18.96], [5.198, -0.425, 18.892], [9.026, 7.348, 24.138], [0.071, 7.455, 19.88], [5.422, 1.327, 20.446], [7.278, 3.393, 23.768], [5.817, 9.089, 20.628], [9.026, 4.542, 24.197], [0.23, 4.047, 15.29], [0.277, 3.391, 23.774], [2.739, 0.829, 13.354], [5.526, 2.102, 24.139], [2.03, 1.075, 20.294], [0.277, -0.392, 22.38], [0.279, 4.857, 22.381], [2.026, 2.101, 24.145], [9.029, 5.976, 22.668], [3.768, 7.387, 22.185], [9.098, 0.893, 20.52], [3.776, 4.861, 22.38], [6.167, 8.274, 18.384], [5.477, -0.298, 16.85], [6.804, 4.413, 16.999], [8.695, 8.511, 19.856], [3.624, 5.907, 15.607], [7.053, 7.74, 16.303], [5.21, 7.756, 12.122], [4.263, 1.67, 15.161], [3.943, 9.755, 15.043], [7.742, 2.37, 12.01], [3.375, 4.032, 14.951], [2.184, -0.686, 16.341], [8.935, 3.629, 10.09], [6.763, 7.606, 20.08], [7.431, 6.01, 18.098], [6.358, 3.844, 10.986], [0.539, 9.225, 18.923], [9.349, 7.995, 15.135], [3.544, 2.386, 13.5], [8.4, 9.657, 17.039], [8.777, 3.646, 17.269], [7.321, 0.813, 18.598], [2.326, 6.861, 14.331], [4.884, 4.834, 16.819], [0.152, 6.205, 15.81], [0.539, 4.009, 18.71]]}, "run_times": ["melt and quench of 2 cells with the learned potential PET-MAD, 64 runs (168 atoms): 2,417 to 5,120 s each on 4 vCPUs (AMD EPYC, Intel Xeon).", "r²SCAN relaxation, 127 runs (168 atoms): 125 to 1,059 s each on 16 vCPUs (AMD EPYC, Intel Xeon).", "HSE06 single point, 4 runs (168 atoms): 414 to 1,059 s each on 16 vCPUs (AMD EPYC, Intel Xeon)."]}